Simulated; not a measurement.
{"formula": "CsMgPuS3", "space_group": "Cmcm", "property": "Bader charges", "method": {"name": "r²SCAN+rVV10, with Bader's analysis of the density", "program": "our DFT code", "known_error": "In our tests on over 100 crystals, our DFT code's and VASP's mean charges of an element differed by 0.01 e in the median, and by about 0.3 e at most, in perchlorates, where our DFT code's match a calculation with all the electrons."}, "notes": ["Sites are numbered by element in the order of the structure's list, and are given only where an element's atoms differ by 0.05 e or more.", "A Bader charge is not an oxidation state: in a salt it's usually smaller, and in an alloy it also counts how the atoms share the space.", "Our own script averages the atoms' charges, and gives any maximum of the density on a bond between two like atoms of a non-metal or metalloid to those atoms.", "The values leave out spin–orbit coupling.", "The remaining notes are on the crystal's structure and ground state.", "A partly filled 5f shell has several states in r²SCAN, and a calculation can end in one that is up to 0.1 eV per atom above the lowest, with another gap and another ranking of the magnetic orders.", "r²SCAN puts the filled 5f levels of plutonium too high and the empty ones too low, so the real gap may be much wider than r²SCAN's.", "With spin–orbit coupling a gap in r²SCAN+rVV10 is usually too narrow, so it needn't be nearer the real one than the gap without.", "r²SCAN+rVV10 can choose the wrong magnetic order, or give one to a crystal that really has none."], "caution": "The crystal's structure or ground state is in some doubt; see the notes after the results.", "values": {"mean_charges_e": {"Cs": 0.82, "Mg": 1.66, "Pu": 1.81, "S": -1.43}, "charges_of_unlike_sites_e": {"S1": -1.49, "S2": -1.4}, "mean_basin_volumes_Å3": {"Cs": 38.6, "Mg": 6.0, "Pu": 20.7, "S": 36.2}}, "structure": {"cell": {"a": 4.206, "b": 15.122, "c": 10.95}, "sites": [["Cs", "4c", 0, 0.2618, 0.25], ["Mg", "4c", 0, 0.5384, 0.25], ["Pu", "4a", 0, 0, 0], ["S", "4c", 0, 0.951, 0.25], ["S", "8f", 0, 0.3841, 0.5583]], "relaxed_in": "r²SCAN+rVV10", "starting_structure": "a calculated one from the Alexandria database"}, "ground_state": {"method": "r²SCAN+rVV10", "program": "our DFT code", "energy_above_hull_meV_per_atom": 41, "magnetic_order": "antiferromagnetic"}, "notes_on_the_results": {"notes": ["The remaining notes are on the crystal's structure and ground state.", "The ground state's moments on plutonium are the spins alone, without the orbital moments that spin–orbit coupling brings. The real moments on plutonium, and their order, may be quite different, or they may vanish."]}, "run_times": {"this_property": ["Our DFT code, r²SCAN+rVV10 single point with Bader charges (24 atoms, 96 k-points, spin-polarised): 2.9 min on 16 vCPUs (Intel Xeon)."]}}